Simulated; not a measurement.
{"material": "amorphous Ge₃₂Te₅₀Se₁₃S₅", "nominal_atomic_percent": {"Ge": 32.0, "S": 5.0, "Se": 13.0, "Te": 50.0}, "how_its_cells_were_made": "A learned potential (a NEP) cooled 6 melts of about 100 atoms (starting temperature 1200 K) at 0.7 K/ps, under 0.3 GPa, and another, PET-MAD, annealed them. VASP, in r²SCAN+rVV10 without spin, then relaxed each glass's atoms and volume at 0 K. The melts were cooled under a load, which was chosen to bring six trial glasses near their measured densities. So fast a quench leaves more disorder than a real glass has, and the composition may really crystallise or unmix.", "cell": "Number 3 of 6. One cell's values scatter about the glass's.", "atoms_in_the_cell": {"Ge": 32, "S": 5, "Se": 13, "Te": 50}, "structure": {"method": "A learned potential's quench, last relaxed in r²SCAN+rVV10 by our DFT code.", "cubic_cell_side_angstrom": 14.877, "positions_angstrom": {"Ge": [[9.96, 6.45, 8.12], [0.07, 4.29, 14.54], [2.33, 1.21, 1.44], [0.44, 11.87, 1.56], [11.47, 12.65, 2.13], [2.71, 13.91, 4.69], [3.43, 10.8, 9.22], [4.45, 8.24, 7.78], [14.4, 14.62, 11.14], [14.53, 14.8, 7.37], [6.1, 0.46, 1.71], [10.52, 3.09, 6.79], [5.47, 9.63, 11.84], [6.99, 12.0, 2.96], [6.65, 2.2, 0.02], [8.39, 10.92, 13.2], [9.42, 9.95, 8.81], [2.49, 13.24, 9.06], [13.3, 6.28, 10.11], [11.42, 0.67, 9.27], [2.59, 4.27, 6.52], [6.61, 2.89, 11.44], [1.37, 12.47, 12.58], [1.49, 4.52, 2.91], [8.12, 5.27, 1.54], [11.06, 10.06, 11.59], [5.34, 5.78, 13.33], [9.86, 7.94, 1.54], [12.03, 0.3, 4.52], [11.87, 6.55, 6.55], [4.19, 4.99, 9.94], [9.4, 12.61, 5.53]], "S": [[3.27, 9.93, 11.36], [5.53, 1.71, 13.04], [8.67, 8.23, 7.57], [11.95, 2.72, 8.5], [13.21, 11.6, 0.98]], "Se": [[4.01, 14.43, 0.98], [2.24, 9.01, 8.06], [12.16, 0.51, 11.52], [3.34, 5.22, 12.18], [13.86, 6.73, 7.84], [0.16, 14.36, 13.45], [8.9, 12.07, 7.9], [5.6, 10.26, 8.22], [11.76, 9.85, 9.3], [5.6, 6.84, 9.38], [12.48, 13.77, 8.09], [3.02, 2.67, 3.21], [7.2, 5.13, 12.04]], "Te": [[6.17, 13.19, 5.15], [14.68, 12.01, 10.52], [1.84, 10.81, 14.49], [12.13, 8.71, 5.08], [8.12, 13.73, 1.4], [5.97, 11.69, 13.65], [5.88, 0.95, 4.28], [12.03, 0.46, 1.96], [9.23, 2.2, 14.72], [2.14, 2.7, 14.13], [9.67, 0.93, 5.61], [8.88, 0.17, 9.57], [8.99, 3.03, 2.53], [12.64, 8.82, 13.24], [11.64, 4.56, 4.93], [8.55, 9.03, 11.32], [5.61, 4.5, 0.83], [5.74, 13.25, 10.59], [0.8, 6.81, 14.45], [9.73, 6.12, 14.56], [10.27, 12.49, 12.29], [8.67, 10.41, 4.13], [1.01, 1.12, 9.28], [4.88, 10.97, 1.81], [14.07, 3.79, 2.03], [7.92, 7.32, 3.16], [9.11, 2.24, 11.41], [1.05, 12.7, 6.58], [2.72, 1.71, 6.76], [5.06, 2.59, 9.36], [10.75, 6.17, 10.59], [4.88, 14.24, 8.14], [3.36, 11.18, 4.29], [2.66, 6.44, 1.55], [14.4, 4.03, 10.9], [1.0, 10.06, 3.38], [5.03, 4.83, 5.77], [3.37, 14.06, 11.85], [5.47, 8.18, 14.15], [0.76, 5.47, 5.18], [12.27, 7.64, 2.6], [10.0, 10.24, 0.29], [14.52, 8.26, 11.31], [14.13, 1.6, 5.45], [0.69, 14.28, 2.76], [8.43, 4.42, 7.62], [1.92, 5.32, 8.79], [12.18, 12.56, 4.83], [12.81, 3.98, 13.15], [4.72, 7.48, 5.28]]}}, "density": {"method": "The volume that VASP's r²SCAN+rVV10 gave after the learned potential's quench.", "known_error": "It was about 4% under the measured density in 32 chalcogenide glasses and films.", "g_per_cm3": 4.99}, "thermal_conductivity": {"method": "Calculated by the harmonic theory of Allen and Feldman, in r²SCAN+rVV10 without spin, by our plane-wave PAW DFT code. That relaxed the cell's atoms again at its volume, to 0.003 eV/Å, and found its force constants by perturbation theory, at 300 eV and Γ. They were interpolated to 4×4×4 wavevectors, with the long-ranged forces of the Born charges. A mode's diffusivity sums its couplings to the others by the heat flux, and we gave that sum's delta function a Gaussian's standard deviation of 0.32 meV, which is four spacings of the lower half of the modes. The modes have Bose–Einstein statistics, and the structure is frozen at every temperature. Anharmonicity, the long free paths of sound waves, any electrons' heat and a film's interfaces are left out.", "known_error": "It usually reads low, and it failed its check on changes. For about 35 chalcogenide glasses and films at room temperature, it gave a median of about 0.75 of the measured value, and 0.6 to 1.15 for eight in ten. Most bulk selenides read about 0.7, as did Ge₂Sb₂Te₅, the best-measured film, while one laboratory's films and two Te-rich glasses mostly read high. It followed the changes among bulk Ge–Ga–Se glasses, but among like tellurides it did worse than assuming none. Other temperatures are unchecked, and many such glasses soften or crystallise below 600 K.", "at_300_k_w_per_m_k": 0.118, "along_x_y_and_z_at_300_k_w_per_m_k": [0.1, 0.121, 0.132], "by_temperature_w_per_m_k": {"100 K": 0.11, "150 K": 0.114, "200 K": 0.116, "250 K": 0.117, "300 K": 0.118, "400 K": 0.118, "500 K": 0.118, "600 K": 0.119}}, "dielectric_response": {"method": "Perturbation theory in r²SCAN+rVV10 by our DFT code, on one shifted k-point, with the ions' part from the harmonic modes at Γ. One soft mode can dominate that part in a cell.", "known_error": "These weren't checked against measurements, and defect levels in a quenched cell's gap can inflate them. In 99 chalcogenide cells the electronic constant was a median 6% above that of a method in VASP, and the static one 9%. In this cell, the program warned that the k-points may be too few for this response.", "electronic_dielectric_constant": 12.4, "static_dielectric_constant": 19.9, "mean_born_charges_e": {"Ge": 2.18, "S": -2.17, "Se": -1.71, "Te": -0.73}}, "run_times": ["r²SCAN+rVV10 relaxation, perturbation theory with a field and Allen–Feldman sums in our DFT code (100 atoms): 3,433 s on 16 vCPUs (AMD EPYC)."]}